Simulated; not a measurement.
{"formula": "Ta2Nb4C3S3", "space_group": "C2/c", "property": "electric field gradients and quadrupole couplings", "method": {"name": "r²SCAN", "program": "dft", "known_error": "In our tests on 74 crystals, 83 quadrupole couplings of various elements lay typically 10% from the measured ones, and within 25% four times in five, though small ones can be far off."}, "notes": ["The gradients are for atoms at rest. Vzz is the tensor's principal value of largest size. A coupling is the size of eQVzz/h, for the isotope's tabulated quadrupole moment Q (Stone, IAEA, INDC(NDS)-0833, 2021). A site's number counts its element's sites in the structure's order.", "Spin–orbit coupling is left out, which can move the gradients at and beside Ta. In our tests it moved some heavy elements' by next to nothing, and Bi's in Bi₂Se₃ by over half."], "caution": "Some of these results are doubtful; see the notes after them.", "structure": {"cell": {"a": 9.971, "b": 5.762, "c": 11.976, "beta": 106.03}, "sites": [["Ta", "8f", 0.0572, 0.0876, 0.9075], ["Nb", "8f", 0.1147, 0.426, 0.0946], ["Nb", "8f", 0.2138, 0.4121, 0.4054], ["C", "4c", 0.25, 0.25, 0], ["C", "8f", 0.0798, 0.239, 0.5001], ["S", "4e", 0, 0.5858, 0.25], ["S", "8f", 0.1655, 0.0825, 0.2495]], "relaxed_in": "r²SCAN", "starting_structure": "a calculated one from the Open Quantum Materials Database"}, "values": {"sites": {"Ta": {"Vzz_1e21_V_per_m2": 8.54, "asymmetry": 0.06, "isotope": "181Ta", "quadrupole_coupling_size_MHz": 655, "highest_NQR_line_MHz": 140}, "Nb1": {"Vzz_1e21_V_per_m2": 1.73, "asymmetry": 0.15, "Vzz_axis": "at 38° to its shortest bond (to C)", "isotope": "93Nb", "quadrupole_coupling_size_MHz": 13.4, "highest_NQR_line_MHz": 2.22}, "Nb2": {"Vzz_1e21_V_per_m2": 1.78, "asymmetry": 0.21, "Vzz_axis": "at 40° to its shortest bond (to C)", "isotope": "93Nb", "quadrupole_coupling_size_MHz": 13.8, "highest_NQR_line_MHz": 2.28}, "C1": {"Vzz_1e21_V_per_m2": -0.83, "asymmetry": 0.82}, "C2": {"Vzz_1e21_V_per_m2": 0.64, "asymmetry": 0.46}, "S1": {"Vzz_1e21_V_per_m2": 3.67, "asymmetry": 0.09, "isotope": "33S", "quadrupole_coupling_size_MHz": 6.15, "highest_NQR_line_MHz": 3.08}, "S2": {"Vzz_1e21_V_per_m2": 3.65, "asymmetry": 0.1, "isotope": "33S", "quadrupole_coupling_size_MHz": 6.12, "highest_NQR_line_MHz": 3.07}}}, "ground_state": {"method": "r²SCAN", "program": "dft", "energy_above_hull_meV_per_atom": 62, "magnetic_order": "none"}, "notes_on_the_results": {"notes": ["By Löwdin's projections, Nb1's d orbitals hold 4.16 electrons, and dxy + dx²−y² − (dxz + dyz)/2 − dz² is +0.05, with z along the axis of Vzz; Nb2's d orbitals hold 4.16 electrons, and dxy + dx²−y² − (dxz + dyz)/2 − dz² is +0.06, with z along the axis of Vzz. These counts move charge from anions to cations, so they compare only between sites with like neighbours, and to about 0.03 electron. A positive imbalance makes Vzz more positive, but uneven p orbitals, which aren't counted, often outweigh it.", "At Ta, C1, C2, S1 and S2, a coarser mesh of k-points may change the gradient by up to a quarter, or by 0.04 × 10²¹ V/m² where it is small.", "Where the asymmetry is near 1, Vzz's sign and axis say little."]}, "run_times": {"this_property": ["r²SCAN single point with electric field gradients, 2 runs (24 atoms): 22 s (288 k-points) and 70 s (605 k-points) on 16 vCPUs (Intel Xeon).", "r²SCAN single point (24 atoms, 288 k-points): 45 s on 16 vCPUs (Intel Xeon).", "Together these used 37 vCPU-minutes."]}}